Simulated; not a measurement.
{"material": "amorphous SiO₂/largely crystalline HfO₂ with an oxide layer of 75% Be and 25% Ti", "family": "dipole layers between amorphous silica and largely crystalline hafnia", "design": {"dopant": "Ti", "codopant": "Be", "share": 75}, "added_cations_1e14_per_cm2": {"Be": 5.44, "Ti": 1.81}, "method": "Learned potentials made this structure. NEP89 quenched the two films, and PET-MAD relaxed them, and then, with every mass set to 25 u, melted the middle of the stack at 5000 K, held it at 3200 K for 4.5 ps, cooled it to 1400 K in 9 ps and then to 100 K, and relaxed it. r²SCAN at 500 eV (PAW, Γ point, dipole correction) then relaxed it for up to 12 steps, towards 0.12 eV/Å. Atoms tagged 0 stayed where the potentials put them, and those tagged 2 moved as one body. The undoped stacks' and crystalline oxides' values were calculated beforehand in the DFT code, with the same PAW files. A threshold shift is the vacuum step of a blank, which is the same stack with a layer of HfO₂, less this stack's.", "check_against_measurements": "This method missed its check: for six elements, differences between mean shifts were 0.32 V off, where 0.25 was allowed and predicting no change gives 0.44. That supports a large change's direction, and not its size. The other quantities are unchecked. No measured shift was compared for Be. Measured with Ti alone, in other stacks: about +0.25 V for 1 nm of its oxide (Maeng et al., Applied Physics Letters 96, 082905, 2010).", "limits": "There is no silicon channel, gate metal or fixed charge, and the layer was put at the interface by hand. The potentials have no explicit long-range electrostatics. PET-MAD's energies favour large dipoles more than r²SCAN's do, so it probably exaggerates differences between layers. The slab's free faces can set its gap. The melt's height is fixed by an assumed volume for each oxide, which the added thickness mostly repeats.", "note": "This is one small glass. Its step scatters from glass to glass by 0.6 to 1.2 V, depending on the layer, so only the mean of many is a prediction. A state's shares are as the DFT code divides it among the atoms, and another division would give other shares.", "zero_of_the_shifts": "The blank only adds HfO₂ to HfO₂, which should shift nothing, yet its vacuum step lies 0.26 ± 0.05 V from that of the stack with no layer, for an unknown cause. So the zero of these shifts is unsure by about that much, and those from the blank were mostly more negative than the measured ones.", "threshold_shift_of_all_cells_V": {"mean": 0.125, "standard_error": 0.074, "cells": 128, "mean_from_the_stack_with_no_layer": 0.389}, "r2SCAN": {"vacuum_step_hafnia_less_silica_eV": -1.494, "slab_gap_eV": 3.106, "highest_filled_state_shares": {"Si": 0.01, "O": 0.95, "Hf": 0.04, "Be": 0.0, "Ti": 0.0}, "lowest_empty_state_shares": {"Si": 0.01, "O": 0.21, "Hf": 0.03, "Be": 0.0, "Ti": 0.76}, "threshold_shift_V": -0.481, "largest_force_left_eV_per_angstrom": 0.657, "dopants": {"Be": {"effective_coordination_number": 2.83, "oxygen_bond_angstrom": 1.571, "share_of_its_oxygens_on_Si": 0.6, "share_of_its_oxygens_on_Hf": 0.47}, "Ti": {"effective_coordination_number": 4.45, "oxygen_bond_angstrom": 1.89, "share_of_its_oxygens_on_Si": 0.5, "share_of_its_oxygens_on_Hf": 0.5}}, "Si_O_Si_bridges": 41, "oxygens_on_one_Si": 14, "O_O_bonds": 0}, "structure_from_the_learned_potentials": {"cell_angstrom": [10.5, 10.5, 28.0], "elements": "Si Si O O O Si O Si Si O O Si O O Si O O O O O O Si O O Si Si Si Si O O O Si O O O O Si O Si O O O O O Si O O O Si O O Si O Si O O Si O O O Si O Si O O O O O Si O Si O O O O Hf O Hf O Hf O O Hf O Hf Hf O O Hf O O O Hf O Hf O Hf O O O Hf O Hf O Hf Hf O Hf O O O O O O O O O O O O Hf O O O O Hf Hf O O Hf O O O Hf Hf Hf O Hf O O Hf O O O Be O O Be O Be O Be Be O O O O O Ti Be Ti O", "tags": "011011000100011110110110101111011001110111111100100100111010000011000100212111112222122221121212211111221112212111212121221212121222212221112211111111111111111111", "positions_angstrom": [[5.265, 9.789, 6.248], [7.58, 5.754, 9.274], [1.544, 5.993, 14.206], [4.364, 3.748, 6.652], [8.791, 5.476, 10.365], [2.084, 7.331, 13.333], [2.082, 4.79, 7.303], [4.171, 7.804, 8.261], [0.012, 1.104, 6.974], [2.353, 10.184, 12.408], [4.382, 6.175, 7.98], [0.307, 8.926, 5.983], [2.952, 1.602, 7.458], [7.3, 2.461, 10.386], [7.659, 7.992, 10.827], [8.869, 0.959, 14.373], [5.185, 8.764, 16.297], [5.263, 8.869, 7.625], [0.275, 4.496, 11.578], [10.187, 0.078, 12.141], [6.665, 4.502, 8.773], [2.096, 7.507, 10.431], [1.797, 2.938, 9.174], [0.81, 10.486, 6.086], [9.857, 1.331, 13.14], [8.231, 9.89, 6.22], [0.916, 9.513, 12.034], [5.985, 10.187, 12.171], [4.037, 4.889, 13.228], [8.304, 10.131, 16.758], [0.596, 0.721, 8.473], [7.682, 6.19, 13.235], [7.05, 0.859, 12.628], [3.448, 6.298, 5.612], [4.139, 8.991, 5.322], [8.104, 7.449, 12.293], [3.24, 0.796, 11.615], [6.704, 6.909, 10.047], [2.056, 1.378, 8.791], [2.629, 6.985, 11.88], [8.964, 8.286, 9.866], [1.163, 8.844, 10.587], [6.753, 9.298, 11.082], [5.941, 3.066, 13.531], [10.424, 5.223, 10.201], [3.072, 2.071, 12.624], [1.498, 8.148, 5.192], [10.365, 4.466, 8.779], [5.34, 4.255, 12.54], [6.758, 9.815, 5.561], [2.825, 8.132, 7.403], [6.091, 3.258, 9.726], [8.307, 6.558, 8.072], [2.994, 7.885, 5.795], [3.534, 7.899, 9.751], [2.709, 0.759, 10.1], [2.327, 2.008, 14.089], [8.932, 0.849, 6.611], [0.769, 8.304, 13.126], [9.318, 9.075, 5.294], [3.603, 5.219, 6.872], [0.397, 2.699, 6.864], [4.455, 2.186, 7.259], [5.073, 0.924, 6.422], [5.13, 3.772, 10.975], [1.04, 6.402, 9.886], [5.297, 2.321, 8.658], [10.45, 8.149, 7.401], [1.056, 3.74, 7.973], [4.786, 0.462, 11.433], [9.045, 8.014, 8.231], [8.076, 9.159, 7.653], [2.147, 5.669, 22.748], [5.714, 9.617, 19.097], [9.143, 5.668, 22.745], [9.325, 8.308, 16.94], [7.485, 7.628, 17.246], [4.082, 5.348, 18.512], [2.796, 9.166, 16.449], [7.398, 0.157, 18.523], [9.136, 2.859, 22.804], [2.142, 0.418, 22.754], [0.394, 1.71, 22.382], [0.398, 0.456, 20.799], [9.441, 1.505, 16.268], [9.15, 9.548, 21.285], [9.148, 0.42, 22.756], [0.393, 3.183, 20.996], [3.895, 6.958, 22.381], [5.296, 9.378, 13.411], [5.459, 6.863, 18.447], [5.645, 8.108, 22.808], [7.472, 6.155, 18.754], [5.64, 0.418, 22.741], [2.226, 7.198, 16.246], [7.403, 0.451, 20.798], [2.146, 4.296, 21.277], [8.605, 4.408, 19.016], [2.106, 4.724, 19.13], [3.777, 3.373, 17.575], [7.264, 3.315, 17.935], [6.004, 1.719, 18.174], [9.14, 4.294, 21.279], [7.381, 5.705, 20.798], [0.843, 6.473, 18.815], [3.902, 9.196, 18.264], [1.221, 2.165, 18.58], [5.638, 4.298, 21.281], [2.147, 2.86, 22.805], [9.369, 6.95, 18.67], [2.145, 8.11, 22.806], [0.75, 8.068, 17.511], [2.127, 9.699, 19.202], [5.796, 4.378, 19.18], [7.4, 8.429, 20.996], [0.619, 0.289, 16.699], [5.64, 5.666, 22.759], [9.242, 9.773, 19.128], [3.883, 0.449, 20.793], [0.059, 3.071, 16.25], [5.646, 9.54, 21.277], [5.638, 2.858, 22.805], [2.85, 7.2, 18.413], [3.896, 8.425, 20.988], [8.705, 1.775, 18.209], [3.89, 1.709, 22.374], [1.713, 3.547, 17.278], [3.892, 3.173, 20.98], [6.908, 5.114, 17.01], [7.394, 6.958, 22.382], [0.398, 8.429, 20.986], [0.4, 5.706, 20.793], [7.388, 3.178, 20.986], [0.575, 0.352, 18.752], [0.398, 6.962, 22.376], [2.147, 9.546, 21.279], [3.899, 5.702, 20.797], [5.926, 6.808, 16.245], [2.472, 3.421, 14.892], [9.898, 7.277, 15.363], [7.391, 1.712, 22.377], [9.15, 8.108, 22.808], [1.15, 5.546, 17.018], [7.59, 2.575, 15.958], [4.427, 1.918, 17.802], [2.824, 0.726, 14.977], [3.948, 6.029, 16.42], [2.814, 4.708, 14.083], [9.06, 2.587, 12.413], [2.31, 0.188, 16.42], [5.542, 0.749, 15.134], [10.231, 6.172, 14.407], [9.614, 4.156, 12.467], [3.589, 0.624, 17.52], [0.734, 1.832, 13.778], [9.139, 5.351, 13.52], [6.928, 6.683, 14.558], [3.111, 7.946, 14.404], [6.799, 1.777, 14.454], [7.716, 1.993, 11.702], [4.392, 9.749, 14.991], [6.657, 5.236, 12.432]]}, "structure_after_r2SCAN": {"cell_angstrom": [10.5, 10.5, 28.0], "elements": "Si Si O O O Si O Si Si O O Si O O Si O O O O O O Si O O Si Si Si Si O O O Si O O O O Si O Si O O O O O Si O O O Si O O Si O Si O O Si O O O Si O Si O O O O O Si O Si O O O O Hf O Hf O Hf O O Hf O Hf Hf O O Hf O O O Hf O Hf O Hf O O O Hf O Hf O Hf Hf O Hf O O O O O O O O O O O O Hf O O O O Hf Hf O O Hf O O O Hf Hf Hf O Hf O O Hf O O O Be O O Be O Be O Be Be O O O O O Ti Be Ti O", "tags": "011011000100011110110110101111011001110111111100100100111010000011000100212111112222122221121212211111221112212111212121221212121222212221112211111111111111111111", "positions_angstrom": [[5.265, 9.789, 6.248], [7.586, 5.76, 9.283], [1.449, 5.54, 13.83], [4.364, 3.748, 6.652], [8.808, 5.463, 10.349], [2.023, 6.994, 13.269], [2.082, 4.79, 7.303], [4.171, 7.804, 8.261], [0.012, 1.104, 6.974], [2.508, 10.051, 12.404], [4.382, 6.175, 7.98], [0.307, 8.926, 5.983], [2.952, 1.602, 7.458], [7.468, 2.409, 10.266], [7.776, 7.978, 10.881], [9.115, 0.904, 14.344], [5.911, 8.787, 16.455], [5.263, 8.869, 7.625], [0.366, 4.484, 11.479], [10.397, 0.007, 12.149], [6.665, 4.502, 8.773], [2.129, 7.449, 10.392], [1.798, 2.933, 9.174], [0.81, 10.486, 6.086], [10.09, 1.262, 13.114], [8.231, 9.89, 6.22], [1.07, 9.379, 12.07], [6.16, 10.276, 12.335], [4.133, 4.79, 13.11], [9.005, 10.082, 16.73], [0.596, 0.721, 8.473], [7.903, 6.146, 13.191], [7.204, 1.016, 12.611], [3.448, 6.298, 5.612], [4.139, 8.991, 5.322], [8.401, 7.36, 12.246], [3.359, 0.666, 11.582], [6.77, 6.945, 10.09], [2.056, 1.378, 8.791], [2.624, 6.836, 11.798], [9.006, 8.317, 9.852], [1.222, 8.788, 10.594], [6.928, 9.255, 11.36], [6.284, 3.252, 13.627], [10.441, 5.248, 10.161], [3.186, 1.956, 12.579], [1.498, 8.148, 5.192], [10.365, 4.466, 8.779], [5.529, 4.267, 12.551], [6.758, 9.815, 5.561], [2.825, 8.132, 7.403], [6.201, 3.201, 9.697], [8.307, 6.558, 8.072], [2.994, 7.885, 5.795], [3.568, 7.898, 9.753], [2.786, 0.745, 10.08], [2.586, 1.9, 14.092], [8.932, 0.849, 6.611], [0.878, 8.164, 13.148], [9.318, 9.075, 5.294], [3.603, 5.219, 6.872], [0.397, 2.699, 6.864], [4.455, 2.186, 7.259], [5.073, 0.924, 6.422], [5.355, 3.663, 11.032], [1.036, 6.421, 9.783], [5.297, 2.321, 8.658], [10.45, 8.149, 7.401], [1.056, 3.74, 7.973], [4.912, 0.313, 11.471], [9.045, 8.014, 8.231], [8.076, 9.159, 7.653], [2.97, 5.578, 22.764], [6.502, 9.564, 19.154], [9.965, 5.578, 22.761], [10.109, 8.245, 16.954], [8.251, 7.757, 17.47], [4.917, 5.264, 18.564], [3.508, 9.128, 16.41], [8.198, 0.054, 18.53], [9.958, 2.768, 22.82], [2.964, 0.327, 22.77], [1.216, 1.619, 22.398], [1.22, 0.366, 20.814], [10.027, 1.411, 16.179], [9.972, 9.457, 21.301], [9.97, 0.329, 22.772], [1.215, 3.092, 21.012], [4.717, 6.867, 22.396], [5.594, 9.727, 13.761], [6.276, 6.791, 18.594], [6.467, 8.017, 22.823], [8.331, 6.149, 18.836], [6.463, 0.327, 22.757], [3.123, 7.094, 16.323], [8.225, 0.36, 20.814], [2.968, 4.205, 21.293], [9.48, 4.357, 19.068], [2.916, 4.604, 19.114], [4.646, 3.268, 17.502], [8.132, 3.308, 17.951], [6.91, 1.697, 18.193], [9.962, 4.203, 21.294], [8.203, 5.614, 20.814], [1.665, 6.353, 18.795], [4.703, 9.17, 18.341], [2.244, 1.987, 18.504], [6.46, 4.207, 21.297], [2.97, 2.77, 22.821], [10.21, 6.905, 18.689], [2.967, 8.02, 22.822], [1.549, 7.873, 17.411], [2.905, 9.686, 19.169], [6.628, 4.286, 19.185], [8.222, 8.338, 21.011], [1.107, -0.027, 16.695], [6.462, 5.575, 22.775], [10.024, 9.688, 19.148], [4.705, 0.358, 20.809], [0.832, 2.821, 16.42], [6.468, 9.449, 21.293], [6.46, 2.768, 22.821], [3.641, 7.145, 18.54], [4.718, 8.334, 21.004], [9.542, 1.679, 18.189], [4.712, 1.618, 22.39], [2.572, 3.426, 17.197], [4.714, 3.082, 20.996], [7.82, 5.179, 17.084], [8.216, 6.867, 22.398], [1.22, 8.338, 21.001], [1.222, 5.615, 20.809], [8.21, 3.088, 21.002], [1.31, 0.35, 18.765], [1.22, 6.871, 22.392], [2.969, 9.456, 21.295], [4.721, 5.611, 20.812], [6.751, 6.863, 16.414], [2.842, 3.322, 14.83], [10.273, 6.984, 15.468], [8.213, 1.621, 22.392], [9.972, 8.017, 22.824], [2.057, 5.435, 16.948], [8.381, 2.717, 15.937], [5.395, 1.858, 17.684], [3.188, 0.7, 15.019], [4.861, 6.022, 16.532], [2.856, 4.555, 13.865], [9.312, 2.527, 12.38], [2.512, -0.18, 16.125], [6.223, 1.153, 15.423], [10.454, 5.861, 14.43], [9.8, 4.102, 12.428], [4.719, 0.464, 17.36], [0.947, 1.682, 13.919], [9.251, 5.18, 13.505], [7.339, 6.723, 14.571], [3.114, 7.369, 14.372], [7.343, 2.036, 14.454], [7.945, 1.959, 11.581], [5.099, 10.143, 15.515], [6.723, 5.375, 12.418]]}, "run_times": ["melt and quench of 2 cells with the learned potential PET-MAD, 64 runs (162 atoms): 3,351 to 7,059 s each on 4 vCPUs (AMD EPYC).", "r²SCAN relaxation, 128 runs (162 atoms): 124 to 1,234 s each on 16 vCPUs (AMD EPYC, Intel Xeon).", "HSE06 single point, 4 runs (162 atoms): 381 to 1,154 s each on 16 vCPUs (AMD EPYC, Intel Xeon)."]}